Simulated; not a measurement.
{"material": "amorphous Zr₀.₉Be₀.₁O₁.₉ on GaN", "family": "amorphous insulators on GaN and silicon carbide", "design": {"channel": "GaN", "host": "Zr", "guest": "Be", "share": 0.1, "nitrogen": 0}, "what": "one cell of amorphous Zr₀.₉Be₀.₁O₁.₉", "formula": "Be4Zr32O68", "method": "Quenched from the melt with the learned potential PET-MAD, which also gave the vibrations, and relaxed with its cell in r²SCAN (our DFT code). The gap with vibrations is from one snapshot, so its difference from the gap at rest is noisy. A gap is at Γ. It passes over one filled level for every 20 anions, and up to as many empty ones that are spread over fewer than ten atoms. The optical permittivity is from r²SCAN in VASP.", "check_against_measurements": {"summary": "Barriers for holes were compared with 18 photoemission values from three groups, mostly of simple oxides on GaN. A change of insulator within one group's values was 0.63 eV off, against 1.03 eV for predicting no change, but among the metal oxides alone it was hardly better than predicting no change. Barriers for electrons failed the same check (1.6 eV off, no better than no change), and oxynitrides, the interface's own dipole and the other properties are unchecked.", "properties": {"barrier for holes": {"bar": "missed, with an error in a change of 0.63 eV, where 0.5 was allowed and predicting no change gives 1.03", "least_change_taken_as_resolved": "0.65 eV"}}, "failed": {"barrier for electrons": "an error in a change of 1.63 eV, against a bar of 0.50 and 1.60 for predicting no change"}}, "known_limit": "Against 12 measured cases on GaN and SiC, ten of this method's conduction edges were within about 0.8 eV, as often high as low. MgO's was about 3 eV too low, and that of an oxide of Al and Ti 1.5 eV too high. So a change in the barrier for electrons between insulators was no better than predicting none.", "caveats": ["By our own rule, a cell is partly crystallised if its cations' strongest Bragg peak is over half a perfect crystal's. Glassy ones have 0.15 to 0.4 of it, and some lie between.", "The hybrid's gaps of these glasses can miss those of real films by about 2 eV either way. Silica's is 9.9 eV against a measured 8.9 (Afanas'ev and Stesmans, 2000), and MgO's barriers on GaN are 2.3 eV for holes and 0.1 for electrons, against a measured 1.2 and 2.8 (Supardan and colleagues, 2019)."], "quench_ps": 13.8, "partly_crystallised": false, "density_g_cm3": 4.991, "optical_permittivity_zz": 4.261, "gap_ev": {"r2scan": 4.03, "hse06": 5.082, "dielectric_dependent_pbe0": 5.705, "dielectric_dependent_pbe0_with_vibrations": 5.812}, "cations": {"Be": {"anions_around": 3.75, "median_bond_angstrom": 1.614}, "Zr": {"anions_around": 6.469, "median_bond_angstrom": 2.138}}, "largest_force_left_ev_angstrom": 0.032, "structure_from_learned_potential": {"lattice_angstrom": [[10.988, 0.0, 0.0], [0.0, 10.988, 0.0], [0.0, 0.0, 10.988]], "sites_fractional": [["O", 0.6963, 0.1543, 0.3442], ["O", 0.3195, 0.6205, 0.6671], ["Zr", 0.3021, 0.6156, 0.8475], ["O", 0.6663, 0.7413, 0.3964], ["Be", 0.0827, 0.1719, 0.3829], ["Zr", 0.0189, 0.6052, 0.9738], ["O", 0.4375, 0.1813, 0.433], ["O", 0.4637, 0.6655, 0.9228], ["Zr", 0.3771, 0.0238, 0.8451], ["O", 0.5461, 0.9077, 0.9143], ["O", 0.4933, 0.3171, 0.1678], ["O", 0.2838, 0.2435, 0.079], ["Zr", 0.821, 0.8328, 0.5048], ["O", 0.6712, 0.9494, 0.5356], ["O", 0.9314, 0.775, 0.0272], ["Zr", 0.2037, 0.2196, 0.6659], ["Zr", 0.1886, 0.5447, 0.2775], ["O", 0.19, 0.7074, 0.9767], ["Zr", 0.261, 0.8174, 0.0996], ["O", 0.7974, 0.0069, 0.8601], ["Zr", 0.893, 0.1756, 0.5909], ["O", 0.7007, 0.1517, 0.6666], ["Be", 0.7169, 0.8132, 0.2801], ["Zr", 0.73, 0.6522, 0.7548], ["O", 0.314, 0.3491, 0.6047], ["Zr", 0.8201, 0.1833, 0.2193], ["O", 0.6042, 0.9108, 0.2786], ["O", 0.7094, 0.6954, 0.9353], ["O", 0.4789, 0.9896, 0.6899], ["O", 0.7984, 0.3502, 0.5645], ["O", 0.2066, 0.5859, 0.4644], ["Zr", 0.3644, 0.2284, 0.2765], ["O", 0.5378, 0.6077, 0.2421], ["Zr", 0.9828, 0.4268, 0.7395], ["O", 0.0029, 0.9871, 0.9786], ["O", 0.0756, 0.8364, 0.7483], ["Zr", 0.9152, 0.9146, 0.1558], ["Zr", 0.5583, 0.0484, 0.4077], ["O", 0.0634, 0.2078, 0.0108], ["O", 0.503, 0.1164, 0.9845], ["O", 0.8677, 0.2704, 0.7714], ["Zr", 0.1191, 0.6725, 0.6116], ["Zr", 0.4054, 0.8113, 0.6158], ["O", 0.0319, 0.3097, 0.5978], ["Zr", 0.5757, 0.6679, 0.0644], ["O", 0.8519, 0.857, 0.3174], ["O", 0.4585, 0.0724, 0.2239], ["Zr", 0.6618, 0.9733, 0.7247], ["O", 0.1277, 0.3159, 0.8021], ["O", 0.2296, 0.8269, 0.5664], ["O", 0.9127, 0.0022, 0.5298], ["O", 0.7212, 0.7659, 0.1439], ["Zr", 0.5689, 0.9826, 0.0968], ["Zr", 0.6125, 0.4337, 0.249], ["O", 0.8612, 0.5664, 0.0668], ["O", 0.2976, 0.4102, 0.3332], ["O", 0.624, 0.4903, 0.0625], ["O", 0.4599, 0.6644, 0.4869], ["O", 0.1851, 0.1638, 0.2805], ["Zr", 0.9209, 0.4297, 0.4387], ["O", 0.7716, 0.3588, 0.1895], ["O", 0.2892, 0.7053, 0.2504], ["O", 0.1457, 0.5028, 0.0938], ["Zr", 0.1483, 0.0854, 0.1124], ["Zr", 0.9301, 0.8585, 0.8481], ["O", 0.8195, 0.2273, 0.0214], ["O", 0.1222, 0.5626, 0.7965], ["O", 0.4561, 0.8193, 0.1291], ["O", 0.9807, 0.4244, 0.9375], ["O", 0.3352, 0.444, 0.9232], ["Zr", 0.9237, 0.1395, 0.8975], ["O", 0.7563, 0.4964, 0.3733], ["Zr", 0.0932, 0.9566, 0.6016], ["Be", 0.4928, 0.7906, 0.8464], ["O", 0.3525, 0.8196, 0.8021], ["Zr", 0.4565, 0.2917, 0.9699], ["O", 0.5716, 0.7646, 0.7212], ["Zr", 0.4744, 0.7719, 0.3249], ["O", 0.1291, 0.1204, 0.5083], ["O", 0.6193, 0.328, 0.8874], ["O", 0.5255, 0.4376, 0.4232], ["Zr", 0.7837, 0.4077, 0.9971], ["O", 0.6092, 0.5085, 0.6625], ["O", 0.7851, 0.656, 0.5758], ["Zr", 0.64, 0.58, 0.4884], ["O", 0.355, 0.21, 0.8301], ["O", 0.7922, 0.4751, 0.8036], ["O", 0.28, 0.9839, 0.013], ["O", 0.9174, 0.6675, 0.8237], ["O", 0.7565, 0.02, 0.1281], ["O", 0.2371, 0.0423, 0.7127], ["O", 0.1195, 0.8995, 0.176], ["Be", 0.8063, 0.6979, 0.0473], ["O", 0.7996, 0.8391, 0.7091], ["O", 0.002, 0.0869, 0.725], ["Zr", 0.687, 0.3407, 0.7139], ["O", 0.9753, 0.0804, 0.2081], ["O", 0.0047, 0.7889, 0.5273], ["O", 0.019, 0.5147, 0.3156], ["Zr", 0.1716, 0.3565, 0.9791], ["O", 0.9923, 0.5349, 0.584], ["O", 0.9502, 0.2448, 0.3824], ["Zr", 0.3598, 0.4873, 0.5063], ["O", 0.4333, 0.9006, 0.448]]}, "structure_after_r2scan": {"lattice_angstrom": [[10.888, 0.119, -0.258], [0.119, 11.316, 0.154], [-0.258, 0.154, 10.927]], "sites_fractional": [["O", 0.6805, 0.1406, 0.3205], ["O", 0.3249, 0.6208, 0.6766], ["Zr", 0.2987, 0.5956, 0.8554], ["O", 0.6713, 0.7299, 0.4014], ["Be", 0.0852, 0.1147, 0.3521], ["Zr", 0.0198, 0.6055, 0.9739], ["O", 0.4392, 0.1765, 0.4294], ["O", 0.4461, 0.674, 0.9283], ["Zr", 0.3767, 0.0235, 0.8385], ["O", 0.552, 0.8756, 0.9524], ["O", 0.4969, 0.3167, 0.1533], ["O", 0.2872, 0.2354, 0.076], ["Zr", 0.8185, 0.8248, 0.5223], ["O", 0.6646, 0.9453, 0.5271], ["O", 0.9419, 0.7768, 0.0492], ["Zr", 0.1972, 0.222, 0.6734], ["Zr", 0.1973, 0.5346, 0.2747], ["O", 0.191, 0.7003, 0.9743], ["Zr", 0.2595, 0.811, 0.0989], ["O", 0.8116, 0.0297, 0.8447], ["Zr", 0.9057, 0.1771, 0.5734], ["O", 0.7118, 0.1783, 0.6215], ["Be", 0.7242, 0.8082, 0.2915], ["Zr", 0.7313, 0.671, 0.773], ["O", 0.3042, 0.3413, 0.5971], ["Zr", 0.8133, 0.183, 0.2189], ["O", 0.6081, 0.9024, 0.2829], ["O", 0.7221, 0.7053, 0.9503], ["O", 0.5194, 0.0333, 0.7316], ["O", 0.7897, 0.419, 0.5736], ["O", 0.2235, 0.5727, 0.4633], ["Zr", 0.3681, 0.2293, 0.2679], ["O", 0.5348, 0.6126, 0.2296], ["Zr", 0.9672, 0.4351, 0.7234], ["O", 0.9921, 0.0016, 0.0018], ["O", 0.0672, 0.8844, 0.7866], ["Zr", 0.9229, 0.9167, 0.1749], ["Zr", 0.5502, 0.0409, 0.3973], ["O", 0.0656, 0.2104, 0.0147], ["O", 0.5027, 0.1066, 0.981], ["O", 0.8646, 0.2807, 0.757], ["Zr", 0.1318, 0.6543, 0.5989], ["Zr", 0.4047, 0.7852, 0.6118], ["O", 0.0246, 0.3207, 0.5808], ["Zr", 0.5771, 0.6878, 0.0624], ["O", 0.8575, 0.8574, 0.3368], ["O", 0.4532, 0.0679, 0.2217], ["Zr", 0.6891, 0.0112, 0.6961], ["O", 0.1182, 0.33, 0.7961], ["O", 0.2226, 0.8186, 0.5773], ["O", 0.8925, 0.9959, 0.5773], ["O", 0.7316, 0.762, 0.1596], ["Zr", 0.5704, 0.9767, 0.1023], ["Zr", 0.6108, 0.4422, 0.231], ["O", 0.8728, 0.566, 0.0737], ["O", 0.3081, 0.4002, 0.328], ["O", 0.6287, 0.5081, 0.0497], ["O", 0.4685, 0.6487, 0.4865], ["O", 0.199, 0.1453, 0.2769], ["Zr", 0.9199, 0.4292, 0.4273], ["O", 0.7663, 0.3559, 0.1816], ["O", 0.2808, 0.6937, 0.2445], ["O", 0.1541, 0.493, 0.0865], ["Zr", 0.1577, 0.077, 0.106], ["Zr", 0.9211, 0.8699, 0.8711], ["O", 0.8255, 0.2369, 0.0128], ["O", 0.1186, 0.5683, 0.7828], ["O", 0.4465, 0.8219, 0.1442], ["O", 0.9753, 0.4338, 0.9267], ["O", 0.3355, 0.4318, 0.9201], ["Zr", 0.9316, 0.1564, 0.8908], ["O", 0.7598, 0.5076, 0.352], ["Zr", 0.0925, 0.9532, 0.6189], ["Be", 0.4881, 0.7941, 0.8497], ["O", 0.3653, 0.8479, 0.786], ["Zr", 0.4573, 0.2787, 0.9654], ["O", 0.5603, 0.7469, 0.7316], ["Zr", 0.4841, 0.762, 0.3305], ["O", 0.0851, 0.1027, 0.4923], ["O", 0.6104, 0.3232, 0.8768], ["O", 0.5363, 0.4336, 0.3996], ["Zr", 0.7863, 0.4171, 0.9962], ["O", 0.553, 0.4633, 0.6297], ["O", 0.7749, 0.6571, 0.5958], ["Zr", 0.6569, 0.558, 0.4898], ["O", 0.3283, 0.2062, 0.833], ["O", 0.7691, 0.4872, 0.8038], ["O", 0.276, 0.9785, 0.0065], ["O", 0.9209, 0.6837, 0.8321], ["O", 0.7651, 0.0157, 0.1287], ["O", 0.2515, 0.0457, 0.687], ["O", 0.1293, 0.9036, 0.1828], ["Be", 0.8178, 0.6981, 0.0685], ["O", 0.7871, 0.8451, 0.725], ["O", 0.0296, 0.1204, 0.7228], ["Zr", 0.6773, 0.3444, 0.7053], ["O", 0.9816, 0.08, 0.2457], ["O", 0.0005, 0.7879, 0.559], ["O", 0.0281, 0.4997, 0.3087], ["Zr", 0.1693, 0.3514, 0.9756], ["O", 0.9939, 0.5404, 0.5673], ["O", 0.8939, 0.2526, 0.3894], ["Zr", 0.3848, 0.4668, 0.509], ["O", 0.4335, 0.8844, 0.4531]]}, "run_times": ["r²SCAN and HSE06 on the channel's crystal in our DFT code (4 atoms): 11 s on 16 vCPUs (Intel Xeon).", "melt, quench and vibrations of the glass with PET-MAD, 6 runs (104 atoms): 882 to 2,017 s each on 4 vCPUs (AMD EPYC, Intel Xeon).", "r²SCAN relaxation of the glass in our DFT code, 6 runs (104 atoms): 118 to 495 s each on 16 vCPUs (AMD EPYC, Intel Xeon).", "levels of the glass in our DFT code, once with HSE06 and twice with dielectric-dependent PBE0, 6 runs (104 atoms): 211 to 685 s each on 16 vCPUs (AMD EPYC, Intel Xeon).", "melt and quench of the insulator on the channel with PET-MAD, 10 runs (284 atoms): 765 to 1,782 s each on 16 vCPUs (AMD EPYC, Intel Xeon).", "r²SCAN relaxation of the stack in our DFT code, 10 runs (374 atoms): 392 to 800 s each on 16 vCPUs (AMD EPYC, Intel Xeon)."]}